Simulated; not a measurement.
{"formula": "KNbO3", "space_group": "Pm-3m", "property": "the elastic constants, and the bulk, shear and Young's moduli, in HSE06", "method": {"name": "small strains in HSE06, starting from the crystal as relaxed in HSE06", "program": "dft", "run_in": "HSE06", "as_run": ["The DFT code strained the relaxed crystal in HSE06. Its stresses are corrected for a coarse k-mesh by runs of r²SCAN."], "in_general": "The crystal is relaxed in HSE06, with D3 dispersion if its ground state is in HSE06+D3 or has layers, chains or molecules, and strained slightly along each independent direction, in its magnetic order. Each cell's atoms are relaxed on a coarse k-mesh, and r²SCAN's change of stress on a fine one corrects for that, except in magnetic, correlated or nearly gapless insulators. The moduli are Hill's means at 0 K. The DFT code relaxes the crystal and each strained cell's atoms, and gives the stresses. Our own scripts combine them and fit the constants."}, "notes": ["The DFT code strained the relaxed crystal in HSE06. Its stresses are corrected for a coarse k-mesh by runs of r²SCAN."], "structure": {"cell": {"a": 3.981}, "sites": [["K", "1a", 0, 0, 0], ["Nb", "1b", 0.5, 0.5, 0.5], ["O", "3c", 0, 0.5, 0.5]], "relaxed_in": "HSE06", "starting_structure": "a calculated one from the Materials Project"}, "values": {"bulk_modulus_in_HSE06_in_GPa": 202, "shear_modulus_in_HSE06_in_GPa": 130, "Young's_modulus_in_HSE06_in_GPa": 320}, "notes_on_the_results": {"notes": ["Elastic constants in GPa (atoms relaxed under strains of about 1%): C₁₁ = 436, C₁₂ = 85.4, C₄₄ = 106.", "A polycrystal, by Hill's mean: bulk modulus 202 GPa, shear modulus 130 GPa, Young's modulus 320 GPa, Poisson's ratio 0.24.", "Held at the hybrid's lattice and not its own, and with its atoms relaxed, r²SCAN gives a bulk modulus of 206 GPa and a shear modulus of 128 GPa."]}, "run_times": {"this_calculation": ["r²SCAN relaxation in a fixed cell for the elastic constants, 3 runs (5 atoms, 250 k-points, 1 step): 3 to 4 s each on 4 vCPUs, summing to 11 s.", "HSE06 relaxation in a fixed cell for the elastic constants, 2 runs (5 atoms, 5×5×5 k-mesh, 1 step): 6 to 8 s each on 16 vCPUs (AMD EPYC).", "r²SCAN single point for the elastic constants, 4 runs (5 atoms): from 2 s (5×5×5 k-mesh) to 4 s (250 k-points) on 4 vCPUs, summing to 11 s.", "Together these used 5.2 vCPU-minutes."]}}